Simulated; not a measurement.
{"material": "amorphous P₀.₉Ta₀.₁O₂.₅ on GaN", "family": "amorphous insulators on GaN and silicon carbide", "design": {"channel": "GaN", "host": "P", "guest": "Ta", "share": 0.1, "nitrogen": 0}, "what": "one periodic stack of amorphous P₀.₉Ta₀.₁O₂.₅ and GaN(0001), with two interfaces", "formula": "Ga120Ta3H18N120O89P29", "method": "Quenched from the melt with the learned potential PET-MAD, and partly relaxed in r²SCAN with the channel's inner planes held. The barriers use this stack's line-up, HSE06 edges for the channel, and dielectric-dependent PBE0 edges for the vibrating glass. The channel is two mirrored halves, whose backs are capped with hydrogen and face each other across a gap.", "check_against_measurements": {"summary": "Barriers for holes were compared with 18 photoemission values from three groups, mostly of simple oxides on GaN. A change of insulator within one group's values was 0.63 eV off, against 1.03 eV for predicting no change, but among the metal oxides alone it was hardly better than predicting no change. Barriers for electrons failed the same check (1.6 eV off, no better than no change), and oxynitrides, the interface's own dipole and the other properties are unchecked.", "properties": {"barrier for holes": {"bar": "missed, with an error in a change of 0.63 eV, where 0.5 was allowed and predicting no change gives 1.03", "least_change_taken_as_resolved": "0.65 eV"}}, "failed": {"barrier for electrons": "an error in a change of 1.63 eV, against a bar of 0.50 and 1.60 for predicting no change"}}, "known_limit": "Against 12 measured cases on GaN and SiC, ten of this method's conduction edges were within about 0.8 eV, as often high as low. MgO's was about 3 eV too low, and that of an oxide of Al and Ti 1.5 eV too high. So a change in the barrier for electrons between insulators was no better than predicting none.", "caveats": ["By our own rule, a cell is partly crystallised if its cations' strongest Bragg peak is over half a perfect crystal's. Glassy ones have 0.15 to 0.4 of it, and some lie between.", "The hybrid's gaps of these glasses can miss those of real films by about 2 eV either way. Silica's is 9.9 eV against a measured 8.9 (Afanas'ev and Stesmans, 2000), and MgO's barriers on GaN are 2.3 eV for holes and 0.1 for electrons, against a measured 1.2 and 2.8 (Supardan and colleagues, 2019)."], "quench_ps": 13.8, "partly_crystallised": false, "strongest_bragg_peak_of_the_cations": 0.2, "barriers_ev": {"electrons": null, "holes": null}, "r2scan_gap_at_one_k_point_ev": 0.041, "largest_force_left_ev_angstrom": 0.337, "structure_from_learned_potential": {"lattice_angstrom": [[9.567, 5.524, 0.0], [-9.567, 5.524, 0.0], [0.0, 0.0, 50.757]], "sites_fractional": [["Ga", 0.9989, 0.5004, 0.5541], ["Ga", 0.1728, 0.8371, 0.5505], ["Ga", 0.0017, 0.9937, 0.5532], ["Ga", 0.1628, 0.3299, 0.5507], ["Ga", 0.3347, 0.6626, 0.553], ["Ga", 0.3343, 0.1735, 0.5548], ["Ga", 0.5041, 0.5023, 0.5501], ["Ga", 0.6697, 0.8368, 0.5546], ["Ga", 0.5057, 0.0061, 0.5535], ["Ga", 0.6683, 0.3293, 0.5523], ["Ga", 0.8405, 0.6678, 0.5507], ["Ga", 0.8312, 0.1684, 0.5533], ["N", 0.1696, 0.6659, 0.5408], ["N", 0.3391, 0.0087, 0.5408], ["N", 0.1655, 0.1623, 0.5401], ["N", 0.3326, 0.4967, 0.5391], ["N", 0.5001, 0.8328, 0.5414], ["N", 0.5019, 0.334, 0.5404], ["N", 0.6737, 0.6727, 0.5402], ["N", 0.8373, 0.0013, 0.5416], ["N", 0.6678, 0.1656, 0.538], ["N", 0.8333, 0.497, 0.5397], ["N", 0.0049, 0.835, 0.5376], ["N", 0.9986, 0.3342, 0.54], ["Ga", 0.1667, 0.6658, 0.502], ["Ga", 0.3351, 0.0024, 0.5022], ["Ga", 0.1666, 0.165, 0.5018], ["Ga", 0.3328, 0.4996, 0.5011], ["Ga", 0.5003, 0.8338, 0.5025], ["Ga", 0.5002, 0.3323, 0.5018], ["Ga", 0.6686, 0.6688, 0.5016], ["Ga", 0.8342, 0.0005, 0.5026], ["Ga", 0.6669, 0.1664, 0.5011], ["Ga", 0.8334, 0.4989, 0.5017], ["Ga", 0.0007, 0.8342, 0.5006], ["Ga", 0.9988, 0.3332, 0.5019], ["N", 0.0, 0.5, 0.489], ["N", 0.1667, 0.8333, 0.489], ["N", 0.0, 0.0, 0.489], ["N", 0.1667, 0.3333, 0.489], ["N", 0.3333, 0.6667, 0.489], ["N", 0.3333, 0.1667, 0.489], ["N", 0.5, 0.5, 0.489], ["N", 0.6667, 0.8333, 0.489], ["N", 0.5, 0.0, 0.489], ["N", 0.6667, 0.3333, 0.489], ["N", 0.8333, 0.6667, 0.489], ["N", 0.8333, 0.1667, 0.489], ["Ga", 0.0, 0.5, 0.4504], ["Ga", 0.1667, 0.8333, 0.4504], ["Ga", 0.0, 0.0, 0.4504], ["Ga", 0.1667, 0.3333, 0.4504], ["Ga", 0.3333, 0.6667, 0.4504], ["Ga", 0.3333, 0.1667, 0.4504], ["Ga", 0.5, 0.5, 0.4504], ["Ga", 0.6667, 0.8333, 0.4504], ["Ga", 0.5, 0.0, 0.4504], ["Ga", 0.6667, 0.3333, 0.4504], ["Ga", 0.8333, 0.6667, 0.4504], ["Ga", 0.8333, 0.1667, 0.4504], ["N", 0.1667, 0.6667, 0.4378], ["N", 0.3333, 1.0, 0.4378], ["N", 0.1667, 0.1667, 0.4378], ["N", 0.3333, 0.5, 0.4378], ["N", 0.5, 0.8333, 0.4378], ["N", 0.5, 0.3333, 0.4378], ["N", 0.6667, 0.6667, 0.4378], ["N", 0.8333, 1.0, 0.4378], ["N", 0.6667, 0.1667, 0.4378], ["N", 0.8333, 0.5, 0.4378], ["N", 0.0, 0.8333, 0.4378], ["N", 1.0, 0.3333, 0.4378], ["Ga", 0.1667, 0.6667, 0.3993], ["Ga", 0.3333, 1.0, 0.3993], ["Ga", 0.1667, 0.1667, 0.3993], ["Ga", 0.3333, 0.5, 0.3993], ["Ga", 0.5, 0.8333, 0.3993], ["Ga", 0.5, 0.3333, 0.3993], ["Ga", 0.6667, 0.6667, 0.3993], ["Ga", 0.8333, 1.0, 0.3993], ["Ga", 0.6667, 0.1667, 0.3993], ["Ga", 0.8333, 0.5, 0.3993], ["Ga", 0.0, 0.8333, 0.3993], ["Ga", 1.0, 0.3333, 0.3993], ["N", 0.0, 0.5, 0.3867], ["N", 0.1667, 0.8333, 0.3867], ["N", 0.0, 0.0, 0.3867], ["N", 0.1667, 0.3333, 0.3867], ["N", 0.3333, 0.6667, 0.3867], ["N", 0.3333, 0.1667, 0.3867], ["N", 0.5, 0.5, 0.3867], ["N", 0.6667, 0.8333, 0.3867], ["N", 0.5, 0.0, 0.3867], ["N", 0.6667, 0.3333, 0.3867], ["N", 0.8333, 0.6667, 0.3867], ["N", 0.8333, 0.1667, 0.3867], ["Ga", 0.0, 0.5, 0.3481], ["Ga", 0.1667, 0.8333, 0.3481], ["Ga", 0.0, 0.0, 0.3481], ["Ga", 0.1667, 0.3333, 0.3481], ["Ga", 0.3333, 0.6667, 0.3481], ["Ga", 0.3333, 0.1667, 0.3481], ["Ga", 0.5, 0.5, 0.3481], ["Ga", 0.6667, 0.8333, 0.3481], ["Ga", 0.5, 0.0, 0.3481], ["Ga", 0.6667, 0.3333, 0.3481], ["Ga", 0.8333, 0.6667, 0.3481], ["Ga", 0.8333, 0.1667, 0.3481], ["N", 0.1667, 0.6667, 0.3355], ["N", 0.3333, 1.0, 0.3355], ["N", 0.1667, 0.1667, 0.3355], ["N", 0.3333, 0.5, 0.3355], ["N", 0.5, 0.8333, 0.3355], ["N", 0.5, 0.3333, 0.3355], ["N", 0.6667, 0.6667, 0.3355], ["N", 0.8333, 1.0, 0.3355], ["N", 0.6667, 0.1667, 0.3355], ["N", 0.8333, 0.5, 0.3355], ["N", 0.0, 0.8333, 0.3355], ["N", 1.0, 0.3333, 0.3355], ["H", 0.3333, 1.0, 0.3154], ["H", 0.1667, 0.1667, 0.3154], ["H", 0.3333, 0.5, 0.3154], ["H", 0.5, 0.8333, 0.3154], ["H", 0.6667, 0.6667, 0.3154], ["H", 0.6667, 0.1667, 0.3154], ["H", 0.8333, 0.5, 0.3154], ["H", 0.0, 0.8333, 0.3154], ["H", 1.0, 0.3333, 0.3154], ["Ga", 0.999, 0.5, 0.9992], ["Ga", 0.1679, 0.8312, 0.9986], ["Ga", 0.9976, 0.9955, 0.0003], ["Ga", 0.1659, 0.3352, 0.9996], ["Ga", 0.3376, 0.6719, 0.9994], ["Ga", 0.3318, 0.1653, 0.0005], ["Ga", 0.5015, 0.4992, 0.0016], ["Ga", 0.6674, 0.8347, 0.0015], ["Ga", 0.5077, 0.9986, 0.9995], ["Ga", 0.6625, 0.3296, 0.002], ["Ga", 0.8335, 0.6647, 0.0011], ["Ga", 0.8406, 0.171, 0.9983], ["N", 0.1672, 0.6659, 0.012], ["N", 0.3373, 0.9995, 0.0111], ["N", 0.1638, 0.1644, 0.0117], ["N", 0.3345, 0.5019, 0.0117], ["N", 0.5023, 0.8319, 0.0142], ["N", 0.4961, 0.3306, 0.0146], ["N", 0.6667, 0.6653, 0.0136], ["N", 0.835, 0.003, 0.0127], ["N", 0.6721, 0.1671, 0.0122], ["N", 0.8303, 0.4974, 0.0127], ["N", 0.0027, 0.8316, 0.013], ["N", 0.0016, 0.3375, 0.0131], ["Ga", 0.1667, 0.6666, 0.0505], ["Ga", 0.3341, 0.9996, 0.0503], ["Ga", 0.1661, 0.1665, 0.0507], ["Ga", 0.3333, 0.5007, 0.0506], ["Ga", 0.5002, 0.8328, 0.0516], ["Ga", 0.4994, 0.333, 0.052], ["Ga", 0.6667, 0.6665, 0.0515], ["Ga", 0.8336, 0.0012, 0.0509], ["Ga", 0.6679, 0.1661, 0.0507], ["Ga", 0.8334, 0.4998, 0.0512], ["Ga", 0.0009, 0.8333, 0.0511], ["Ga", 0.9998, 0.3339, 0.0509], ["N", 0.0, 0.5, 0.0638], ["N", 0.1667, 0.8333, 0.0638], ["N", 0.0, 0.0, 0.0638], ["N", 0.1667, 0.3333, 0.0638], ["N", 0.3333, 0.6667, 0.0638], ["N", 0.3333, 0.1667, 0.0638], ["N", 0.5, 0.5, 0.0638], ["N", 0.6667, 0.8333, 0.0638], ["N", 0.5, 0.0, 0.0638], ["N", 0.6667, 0.3333, 0.0638], ["N", 0.8333, 0.6667, 0.0638], ["N", 0.8333, 0.1667, 0.0638], ["Ga", 0.0, 0.5, 0.1023], ["Ga", 0.1667, 0.8333, 0.1023], ["Ga", 0.0, 0.0, 0.1023], ["Ga", 0.1667, 0.3333, 0.1023], ["Ga", 0.3333, 0.6667, 0.1023], ["Ga", 0.3333, 0.1667, 0.1023], ["Ga", 0.5, 0.5, 0.1023], ["Ga", 0.6667, 0.8333, 0.1023], ["Ga", 0.5, 0.0, 0.1023], ["Ga", 0.6667, 0.3333, 0.1023], ["Ga", 0.8333, 0.6667, 0.1023], ["Ga", 0.8333, 0.1667, 0.1023], ["N", 0.1667, 0.6667, 0.115], ["N", 0.3333, 1.0, 0.115], ["N", 0.1667, 0.1667, 0.115], ["N", 0.3333, 0.5, 0.115], ["N", 0.5, 0.8333, 0.115], ["N", 0.5, 0.3333, 0.115], ["N", 0.6667, 0.6667, 0.115], ["N", 0.8333, 1.0, 0.115], ["N", 0.6667, 0.1667, 0.115], ["N", 0.8333, 0.5, 0.115], ["N", 0.0, 0.8333, 0.115], ["N", 1.0, 0.3333, 0.115], ["Ga", 0.1667, 0.6667, 0.1535], ["Ga", 0.3333, 1.0, 0.1535], ["Ga", 0.1667, 0.1667, 0.1535], ["Ga", 0.3333, 0.5, 0.1535], ["Ga", 0.5, 0.8333, 0.1535], ["Ga", 0.5, 0.3333, 0.1535], ["Ga", 0.6667, 0.6667, 0.1535], ["Ga", 0.8333, 1.0, 0.1535], ["Ga", 0.6667, 0.1667, 0.1535], ["Ga", 0.8333, 0.5, 0.1535], ["Ga", 0.0, 0.8333, 0.1535], ["Ga", 1.0, 0.3333, 0.1535], ["N", 0.0, 0.5, 0.1661], ["N", 0.1667, 0.8333, 0.1661], ["N", 0.0, 0.0, 0.1661], ["N", 0.1667, 0.3333, 0.1661], ["N", 0.3333, 0.6667, 0.1661], ["N", 0.3333, 0.1667, 0.1661], ["N", 0.5, 0.5, 0.1661], ["N", 0.6667, 0.8333, 0.1661], ["N", 0.5, 0.0, 0.1661], ["N", 0.6667, 0.3333, 0.1661], ["N", 0.8333, 0.6667, 0.1661], ["N", 0.8333, 0.1667, 0.1661], ["Ga", 0.0, 0.5, 0.2047], ["Ga", 0.1667, 0.8333, 0.2047], ["Ga", 0.0, 0.0, 0.2047], ["Ga", 0.1667, 0.3333, 0.2047], ["Ga", 0.3333, 0.6667, 0.2047], ["Ga", 0.3333, 0.1667, 0.2047], ["Ga", 0.5, 0.5, 0.2047], ["Ga", 0.6667, 0.8333, 0.2047], ["Ga", 0.5, 0.0, 0.2047], ["Ga", 0.6667, 0.3333, 0.2047], ["Ga", 0.8333, 0.6667, 0.2047], ["Ga", 0.8333, 0.1667, 0.2047], ["N", 0.1667, 0.6667, 0.2173], ["N", 0.3333, 1.0, 0.2173], ["N", 0.1667, 0.1667, 0.2173], ["N", 0.3333, 0.5, 0.2173], ["N", 0.5, 0.8333, 0.2173], ["N", 0.5, 0.3333, 0.2173], ["N", 0.6667, 0.6667, 0.2173], ["N", 0.8333, 1.0, 0.2173], ["N", 0.6667, 0.1667, 0.2173], ["N", 0.8333, 0.5, 0.2173], ["N", 0.0, 0.8333, 0.2173], ["N", 1.0, 0.3333, 0.2173], ["H", 0.3333, 1.0, 0.2374], ["H", 0.1667, 0.1667, 0.2374], ["H", 0.3333, 0.5, 0.2374], ["H", 0.5, 0.8333, 0.2374], ["H", 0.6667, 0.6667, 0.2374], ["H", 0.6667, 0.1667, 0.2374], ["H", 0.8333, 0.5, 0.2374], ["H", 0.0, 0.8333, 0.2374], ["H", 1.0, 0.3333, 0.2374], ["O", 0.5082, 0.3374, 0.9256], ["O", 0.8419, 0.0031, 0.6824], ["O", 0.9113, 0.4444, 0.8894], ["Ta", 0.7689, 0.2403, 0.7681], ["P", 0.8437, 0.7352, 0.8469], ["P", 0.4653, 0.8497, 0.9473], ["O", 0.9711, 0.6916, 0.852], ["O", 0.825, 0.2697, 0.729], ["P", 0.1474, 0.0882, 0.6541], ["O", 0.0191, 0.4915, 0.5893], ["O", 0.9323, 0.6734, 0.9122], ["O", 0.5048, 0.8096, 0.7509], ["P", 0.0365, 0.6762, 0.6436], ["P", 0.4444, 0.4287, 0.7669], ["O", 0.5851, 0.2067, 0.7601], ["O", 0.7537, 0.2278, 0.8056], ["O", 0.923, 0.6787, 0.5828], ["P", 0.6555, 0.8997, 0.7521], ["O", 0.5477, 0.2232, 0.8255], ["O", 0.8874, 0.2048, 0.9634], ["O", 0.766, 0.433, 0.9309], ["O", 0.7713, 0.3043, 0.8506], ["O", 0.1496, 0.6501, 0.6281], ["O", 0.0973, 0.4117, 0.7228], ["P", 0.8269, 0.7124, 0.9049], ["O", 0.3389, 0.6214, 0.5889], ["O", 0.6762, 0.5695, 0.9055], ["P", 0.0226, 0.2602, 0.9458], ["P", 0.666, 0.1741, 0.6003], ["P", 0.7154, 0.6767, 0.7549], ["O", 0.7618, 0.7215, 0.6119], ["O", 0.158, 0.1911, 0.6283], ["O", 0.8436, 0.679, 0.7694], ["O", 0.8285, 0.6865, 0.9648], ["O", 0.0317, 0.1578, 0.9292], ["O", 0.0238, 0.381, 0.9283], ["P", 0.6557, 0.4207, 0.9123], ["P", 0.8777, 0.9977, 0.7125], ["P", 0.4261, 0.5708, 0.6035], ["O", 0.3261, 0.4481, 0.7588], ["O", 0.3283, 0.2333, 0.59], ["O", 0.1522, 0.3486, 0.9644], ["P", 0.6621, 0.1824, 0.8314], ["O", 0.3559, 0.5621, 0.7078], ["P", 0.7833, 0.3061, 0.8818], ["O", 0.232, 0.0262, 0.6462], ["O", 0.3484, 0.7171, 0.8041], ["O", 0.1677, 0.7913, 0.82], ["O", 0.9056, 0.8609, 0.8307], ["O", 0.8163, 0.8134, 0.925], ["O", 0.1389, 0.2947, 0.5864], ["O", 0.749, 0.1757, 0.8946], ["O", 0.6703, 0.3075, 0.5874], ["O", 0.5849, 0.5698, 0.7726], ["O", 0.6609, 0.8602, 0.5906], ["O", 0.6, 0.2926, 0.9673], ["O", 0.52, 0.6799, 0.6242], ["P", 0.9708, 0.286, 0.7336], ["O", 0.0521, 0.7112, 0.6712], ["O", 0.1571, 0.164, 0.6783], ["O", 0.9822, 0.9805, 0.647], ["O", 0.3344, 0.1168, 0.765], ["O", 0.9158, 0.526, 0.6326], ["O", 0.9763, 0.5243, 0.9644], ["O", 0.4832, 0.3517, 0.7451], ["P", 0.0323, 0.6405, 0.8304], ["O", 0.5328, 0.8154, 0.9263], ["Ta", 0.9806, 0.5249, 0.928], ["P", 0.0258, 0.8175, 0.5962], ["O", 0.9994, 0.9384, 0.5889], ["O", 0.0719, 0.6717, 0.7657], ["O", 0.076, 0.5398, 0.8359], ["O", 0.9664, 0.2753, 0.7642], ["O", 0.734, 0.9027, 0.6386], ["O", 0.6504, 0.3433, 0.8871], ["P", 0.452, 0.1909, 0.7441], ["O", 0.3727, 0.9131, 0.9356], ["O", 0.9603, 0.9504, 0.9647], ["O", 0.1715, 0.9276, 0.916], ["O", 0.5109, 0.4665, 0.9655], ["O", 0.5603, 0.9727, 0.9666], ["O", 0.6977, 0.6455, 0.7271], ["P", 0.6824, 0.7927, 0.6154], ["O", 0.9711, 0.1572, 0.7205], ["O", 0.5175, 0.5413, 0.5853], ["O", 0.043, 0.3774, 0.6309], ["O", 0.0217, 0.7892, 0.626], ["O", 0.1587, 0.8425, 0.963], ["O", 0.7948, 0.1686, 0.5879], ["O", 0.6076, 0.039, 0.84], ["O", 0.8325, 0.4454, 0.7695], ["P", 0.8387, 0.8958, 0.6608], ["O", 0.711, 0.0387, 0.7672], ["O", 0.8458, 0.7848, 0.8787], ["O", 0.7359, 0.824, 0.7644], ["O", 0.697, 0.8175, 0.966], ["O", 0.5295, 0.0449, 0.5883], ["P", 0.3058, 0.8203, 0.8068], ["O", 0.3332, 0.4304, 0.6184], ["Ta", 0.3834, 0.1606, 0.8029], ["P", 0.2098, 0.8507, 0.9342], ["P", 0.9287, 0.6009, 0.7757], ["O", 0.7118, 0.6037, 0.8435], ["O", 0.7934, 0.7548, 0.6694], ["P", 0.2373, 0.2786, 0.6052], ["O", 0.174, 0.8584, 0.5866], ["O", 0.9249, 0.6059, 0.8072], ["O", 0.4374, 0.1367, 0.7178], ["O", 0.67, 0.1783, 0.6291], ["O", 0.7258, 0.9491, 0.7239], ["O", 0.2372, 0.1003, 0.8218], ["O", 0.4207, 0.3486, 0.7928], ["P", 0.0295, 0.4899, 0.6194], ["P", 0.2783, 0.5606, 0.731], ["O", 0.3445, 0.2033, 0.9638], ["P", 0.8276, 0.8197, 0.9561], ["P", 0.4886, 0.3239, 0.9569], ["O", 0.3609, 0.7219, 0.9648], ["O", 0.3861, 0.9701, 0.7995], ["O", 0.1572, 0.691, 0.926], ["O", 0.9425, 0.9172, 0.7201]]}, "structure_after_r2scan": {"lattice_angstrom": [[9.567, 5.524, 0.0], [-9.567, 5.524, 0.0], [0.0, 0.0, 50.757]], "sites_fractional": [["Ga", 0.0005, 0.5011, 0.5538], ["Ga", 0.1728, 0.8381, 0.5503], ["Ga", 0.0009, 0.9946, 0.5529], ["Ga", 0.1624, 0.3294, 0.5511], ["Ga", 0.334, 0.663, 0.5528], ["Ga", 0.3351, 0.1749, 0.5543], ["Ga", 0.5045, 0.504, 0.5503], ["Ga", 0.6705, 0.8371, 0.5549], ["Ga", 0.5055, 0.0057, 0.5532], ["Ga", 0.6687, 0.3303, 0.5526], ["Ga", 0.8405, 0.6679, 0.5505], ["Ga", 0.8315, 0.1687, 0.5532], ["N", 0.1701, 0.6672, 0.5407], ["N", 0.3396, 0.0094, 0.5409], ["N", 0.1655, 0.1629, 0.5402], ["N", 0.3321, 0.4965, 0.5395], ["N", 0.5011, 0.8328, 0.5417], ["N", 0.5031, 0.3359, 0.5405], ["N", 0.674, 0.6733, 0.5403], ["N", 0.8366, 0.0018, 0.5416], ["N", 0.6681, 0.1664, 0.5382], ["N", 0.8344, 0.4976, 0.54], ["N", 0.0048, 0.8355, 0.5377], ["N", 0.9992, 0.3345, 0.5402], ["Ga", 0.1668, 0.666, 0.5019], ["Ga", 0.3352, 0.0025, 0.5021], ["Ga", 0.1665, 0.1652, 0.5018], ["Ga", 0.3327, 0.4995, 0.5012], ["Ga", 0.5006, 0.8338, 0.5024], ["Ga", 0.5005, 0.3328, 0.5018], ["Ga", 0.6685, 0.6689, 0.5016], ["Ga", 0.8339, 0.0005, 0.5025], ["Ga", 0.6669, 0.1666, 0.5011], ["Ga", 0.8335, 0.4989, 0.5017], ["Ga", 0.0006, 0.8341, 0.5005], ["Ga", 0.999, 0.3333, 0.5019], ["N", 0.0, 0.5, 0.489], ["N", 0.1667, 0.8333, 0.489], ["N", 0.0, 0.0, 0.489], ["N", 0.1667, 0.3333, 0.489], ["N", 0.3333, 0.6667, 0.489], ["N", 0.3333, 0.1667, 0.489], ["N", 0.5, 0.5, 0.489], ["N", 0.6667, 0.8333, 0.489], ["N", 0.5, 0.0, 0.489], ["N", 0.6667, 0.3333, 0.489], ["N", 0.8333, 0.6667, 0.489], ["N", 0.8333, 0.1667, 0.489], ["Ga", 0.0, 0.5, 0.4504], ["Ga", 0.1667, 0.8333, 0.4504], ["Ga", 0.0, 0.0, 0.4504], ["Ga", 0.1667, 0.3333, 0.4504], ["Ga", 0.3333, 0.6667, 0.4504], ["Ga", 0.3333, 0.1667, 0.4504], ["Ga", 0.5, 0.5, 0.4504], ["Ga", 0.6667, 0.8333, 0.4504], ["Ga", 0.5, 0.0, 0.4504], ["Ga", 0.6667, 0.3333, 0.4504], ["Ga", 0.8333, 0.6667, 0.4504], ["Ga", 0.8333, 0.1667, 0.4504], ["N", 0.1667, 0.6667, 0.4378], ["N", 0.3333, 1.0, 0.4378], ["N", 0.1667, 0.1667, 0.4378], ["N", 0.3333, 0.5, 0.4378], ["N", 0.5, 0.8333, 0.4378], ["N", 0.5, 0.3333, 0.4378], ["N", 0.6667, 0.6667, 0.4378], ["N", 0.8333, 1.0, 0.4378], ["N", 0.6667, 0.1667, 0.4378], ["N", 0.8333, 0.5, 0.4378], ["N", 0.0, 0.8333, 0.4378], ["N", 1.0, 0.3333, 0.4378], ["Ga", 0.1667, 0.6667, 0.3993], ["Ga", 0.3333, 1.0, 0.3993], ["Ga", 0.1667, 0.1667, 0.3993], ["Ga", 0.3333, 0.5, 0.3993], ["Ga", 0.5, 0.8333, 0.3993], ["Ga", 0.5, 0.3333, 0.3993], ["Ga", 0.6667, 0.6667, 0.3993], ["Ga", 0.8333, 1.0, 0.3993], ["Ga", 0.6667, 0.1667, 0.3993], ["Ga", 0.8333, 0.5, 0.3993], ["Ga", 0.0, 0.8333, 0.3993], ["Ga", 1.0, 0.3333, 0.3993], ["N", 0.0, 0.5, 0.3867], ["N", 0.1667, 0.8333, 0.3867], ["N", 0.0, 0.0, 0.3867], ["N", 0.1667, 0.3333, 0.3867], ["N", 0.3333, 0.6667, 0.3867], ["N", 0.3333, 0.1667, 0.3867], ["N", 0.5, 0.5, 0.3867], ["N", 0.6667, 0.8333, 0.3867], ["N", 0.5, 0.0, 0.3867], ["N", 0.6667, 0.3333, 0.3867], ["N", 0.8333, 0.6667, 0.3867], ["N", 0.8333, 0.1667, 0.3867], ["Ga", 0.0, 0.5, 0.3481], ["Ga", 0.1667, 0.8333, 0.3481], ["Ga", 0.0, 0.0, 0.3481], ["Ga", 0.1667, 0.3333, 0.3481], ["Ga", 0.3333, 0.6667, 0.3481], ["Ga", 0.3333, 0.1667, 0.3481], ["Ga", 0.5, 0.5, 0.3481], ["Ga", 0.6667, 0.8333, 0.3481], ["Ga", 0.5, 0.0, 0.3481], ["Ga", 0.6667, 0.3333, 0.3481], ["Ga", 0.8333, 0.6667, 0.3481], ["Ga", 0.8333, 0.1667, 0.3481], ["N", 0.1667, 0.6667, 0.3355], ["N", 0.3333, 1.0, 0.3355], ["N", 0.1667, 0.1667, 0.3355], ["N", 0.3333, 0.5, 0.3355], ["N", 0.5, 0.8333, 0.3355], ["N", 0.5, 0.3333, 0.3355], ["N", 0.6667, 0.6667, 0.3355], ["N", 0.8333, 1.0, 0.3355], ["N", 0.6667, 0.1667, 0.3355], ["N", 0.8333, 0.5, 0.3355], ["N", 0.0, 0.8333, 0.3355], ["N", 1.0, 0.3333, 0.3355], ["H", 0.3333, 1.0, 0.3154], ["H", 0.1667, 0.1667, 0.3154], ["H", 0.3333, 0.5, 0.3154], ["H", 0.5, 0.8333, 0.3154], ["H", 0.6667, 0.6667, 0.3154], ["H", 0.6667, 0.1667, 0.3154], ["H", 0.8333, 0.5, 0.3154], ["H", 0.0, 0.8333, 0.3154], ["H", 1.0, 0.3333, 0.3154], ["Ga", 0.994, 0.4989, 0.9986], ["Ga", 0.165, 0.8303, 0.9991], ["Ga", 0.9948, 0.9946, 0.0005], ["Ga", 0.1618, 0.3334, 0.9994], ["Ga", 0.3347, 0.6711, 0.9991], ["Ga", 0.3277, 0.1641, 0.0015], ["Ga", 0.4985, 0.4986, 0.0022], ["Ga", 0.6657, 0.8334, 0.002], ["Ga", 0.5035, 0.9977, 0.9995], ["Ga", 0.6585, 0.3281, 0.0019], ["Ga", 0.8308, 0.6643, 0.0011], ["Ga", 0.8374, 0.1692, 0.9988], ["N", 0.1638, 0.6638, 0.0117], ["N", 0.334, 0.9984, 0.0114], ["N", 0.1602, 0.1638, 0.0121], ["N", 0.3307, 0.5007, 0.0115], ["N", 0.5001, 0.8317, 0.0138], ["N", 0.4934, 0.3299, 0.0149], ["N", 0.6645, 0.6646, 0.0137], ["N", 0.8328, 0.0021, 0.0131], ["N", 0.6687, 0.1656, 0.012], ["N", 0.8268, 0.4967, 0.0125], ["N", 0.0001, 0.8307, 0.013], ["N", 0.9985, 0.3371, 0.0128], ["Ga", 0.166, 0.6659, 0.0504], ["Ga", 0.3336, 0.9994, 0.0506], ["Ga", 0.1654, 0.1665, 0.0509], ["Ga", 0.3325, 0.5004, 0.0506], ["Ga", 0.4998, 0.8329, 0.0515], ["Ga", 0.4993, 0.333, 0.0523], ["Ga", 0.6666, 0.6664, 0.0517], ["Ga", 0.8335, 0.0011, 0.0512], ["Ga", 0.6674, 0.166, 0.0507], ["Ga", 0.833, 0.4997, 0.0511], ["Ga", 0.0005, 0.8331, 0.0512], ["Ga", 0.9995, 0.3341, 0.0508], ["N", 0.0, 0.5, 0.0638], ["N", 0.1667, 0.8333, 0.0638], ["N", 0.0, 0.0, 0.0638], ["N", 0.1667, 0.3333, 0.0638], ["N", 0.3333, 0.6667, 0.0638], ["N", 0.3333, 0.1667, 0.0638], ["N", 0.5, 0.5, 0.0638], ["N", 0.6667, 0.8333, 0.0638], ["N", 0.5, 0.0, 0.0638], ["N", 0.6667, 0.3333, 0.0638], ["N", 0.8333, 0.6667, 0.0638], ["N", 0.8333, 0.1667, 0.0638], ["Ga", 0.0, 0.5, 0.1023], ["Ga", 0.1667, 0.8333, 0.1023], ["Ga", 0.0, 0.0, 0.1023], ["Ga", 0.1667, 0.3333, 0.1023], ["Ga", 0.3333, 0.6667, 0.1023], ["Ga", 0.3333, 0.1667, 0.1023], ["Ga", 0.5, 0.5, 0.1023], ["Ga", 0.6667, 0.8333, 0.1023], ["Ga", 0.5, 0.0, 0.1023], ["Ga", 0.6667, 0.3333, 0.1023], ["Ga", 0.8333, 0.6667, 0.1023], ["Ga", 0.8333, 0.1667, 0.1023], ["N", 0.1667, 0.6667, 0.115], ["N", 0.3333, 1.0, 0.115], ["N", 0.1667, 0.1667, 0.115], ["N", 0.3333, 0.5, 0.115], ["N", 0.5, 0.8333, 0.115], ["N", 0.5, 0.3333, 0.115], ["N", 0.6667, 0.6667, 0.115], ["N", 0.8333, 1.0, 0.115], ["N", 0.6667, 0.1667, 0.115], ["N", 0.8333, 0.5, 0.115], ["N", 0.0, 0.8333, 0.115], ["N", 1.0, 0.3333, 0.115], ["Ga", 0.1667, 0.6667, 0.1535], ["Ga", 0.3333, 1.0, 0.1535], ["Ga", 0.1667, 0.1667, 0.1535], ["Ga", 0.3333, 0.5, 0.1535], ["Ga", 0.5, 0.8333, 0.1535], ["Ga", 0.5, 0.3333, 0.1535], ["Ga", 0.6667, 0.6667, 0.1535], ["Ga", 0.8333, 1.0, 0.1535], ["Ga", 0.6667, 0.1667, 0.1535], ["Ga", 0.8333, 0.5, 0.1535], ["Ga", 0.0, 0.8333, 0.1535], ["Ga", 1.0, 0.3333, 0.1535], ["N", 0.0, 0.5, 0.1661], ["N", 0.1667, 0.8333, 0.1661], ["N", 0.0, 0.0, 0.1661], ["N", 0.1667, 0.3333, 0.1661], ["N", 0.3333, 0.6667, 0.1661], ["N", 0.3333, 0.1667, 0.1661], ["N", 0.5, 0.5, 0.1661], ["N", 0.6667, 0.8333, 0.1661], ["N", 0.5, 0.0, 0.1661], ["N", 0.6667, 0.3333, 0.1661], ["N", 0.8333, 0.6667, 0.1661], ["N", 0.8333, 0.1667, 0.1661], ["Ga", 0.0, 0.5, 0.2047], ["Ga", 0.1667, 0.8333, 0.2047], ["Ga", 0.0, 0.0, 0.2047], ["Ga", 0.1667, 0.3333, 0.2047], ["Ga", 0.3333, 0.6667, 0.2047], ["Ga", 0.3333, 0.1667, 0.2047], ["Ga", 0.5, 0.5, 0.2047], ["Ga", 0.6667, 0.8333, 0.2047], ["Ga", 0.5, 0.0, 0.2047], ["Ga", 0.6667, 0.3333, 0.2047], ["Ga", 0.8333, 0.6667, 0.2047], ["Ga", 0.8333, 0.1667, 0.2047], ["N", 0.1667, 0.6667, 0.2173], ["N", 0.3333, 1.0, 0.2173], ["N", 0.1667, 0.1667, 0.2173], ["N", 0.3333, 0.5, 0.2173], ["N", 0.5, 0.8333, 0.2173], ["N", 0.5, 0.3333, 0.2173], ["N", 0.6667, 0.6667, 0.2173], ["N", 0.8333, 1.0, 0.2173], ["N", 0.6667, 0.1667, 0.2173], ["N", 0.8333, 0.5, 0.2173], ["N", 0.0, 0.8333, 0.2173], ["N", 1.0, 0.3333, 0.2173], ["H", 0.3333, 1.0, 0.2374], ["H", 0.1667, 0.1667, 0.2374], ["H", 0.3333, 0.5, 0.2374], ["H", 0.5, 0.8333, 0.2374], ["H", 0.6667, 0.6667, 0.2374], ["H", 0.6667, 0.1667, 0.2374], ["H", 0.8333, 0.5, 0.2374], ["H", 0.0, 0.8333, 0.2374], ["H", 1.0, 0.3333, 0.2374], ["O", 0.488, 0.3311, 0.9262], ["O", 0.8587, 0.0157, 0.684], ["O", 0.8782, 0.416, 0.89], ["Ta", 0.7961, 0.2603, 0.7685], ["P", 0.8217, 0.7104, 0.8486], ["P", 0.4547, 0.8455, 0.9464], ["O", 0.9834, 0.7307, 0.8534], ["O", 0.8748, 0.3054, 0.7296], ["P", 0.1504, 0.0926, 0.6549], ["O", 0.0247, 0.5036, 0.5893], ["O", 0.9093, 0.6598, 0.9099], ["O", 0.5289, 0.8272, 0.7526], ["P", 0.0382, 0.6848, 0.6435], ["P", 0.4724, 0.4324, 0.7674], ["O", 0.6229, 0.2375, 0.7565], ["O", 0.7638, 0.2591, 0.8046], ["O", 0.9118, 0.683, 0.5839], ["P", 0.6788, 0.9177, 0.7542], ["O", 0.5228, 0.1728, 0.8209], ["O", 0.8777, 0.1907, 0.9634], ["O", 0.7443, 0.4278, 0.9308], ["O", 0.7346, 0.2924, 0.8503], ["O", 0.1528, 0.6591, 0.6287], ["O", 0.1483, 0.4231, 0.7288], ["P", 0.8076, 0.7065, 0.9048], ["O", 0.3373, 0.6248, 0.5892], ["O", 0.6526, 0.5681, 0.9073], ["P", 0.0113, 0.2511, 0.9455], ["P", 0.666, 0.172, 0.6001], ["P", 0.7358, 0.6935, 0.7601], ["O", 0.757, 0.7151, 0.6168], ["O", 0.1777, 0.1982, 0.6296], ["O", 0.8511, 0.6884, 0.7786], ["O", 0.8231, 0.6871, 0.9646], ["O", 0.0203, 0.1501, 0.9281], ["O", 0.0073, 0.3682, 0.9282], ["P", 0.6339, 0.4187, 0.9126], ["P", 0.9027, 0.0099, 0.7133], ["P", 0.4263, 0.577, 0.6036], ["O", 0.3401, 0.4429, 0.7604], ["O", 0.3324, 0.239, 0.5897], ["O", 0.1416, 0.336, 0.9638], ["P", 0.6609, 0.1742, 0.8286], ["O", 0.4057, 0.5792, 0.716], ["P", 0.7417, 0.2885, 0.8817], ["O", 0.2358, 0.0272, 0.6503], ["O", 0.2765, 0.6689, 0.79], ["O", 0.1762, 0.7809, 0.8222], ["O", 0.8331, 0.8074, 0.8281], ["O", 0.8111, 0.8141, 0.925], ["O", 0.1391, 0.2949, 0.5873], ["O", 0.6928, 0.1527, 0.8935], ["O", 0.6669, 0.3045, 0.588], ["O", 0.5923, 0.5827, 0.7751], ["O", 0.6732, 0.8611, 0.5916], ["O", 0.5883, 0.288, 0.9675], ["O", 0.5171, 0.6861, 0.6249], ["P", 0.0041, 0.2958, 0.7362], ["O", 0.0516, 0.7168, 0.6711], ["O", 0.1548, 0.1673, 0.6792], ["O", 0.9862, 0.9904, 0.6463], ["O", 0.3676, 0.1326, 0.7553], ["O", 0.9183, 0.535, 0.6324], ["O", 0.9551, 0.5085, 0.9636], ["O", 0.518, 0.3823, 0.7427], ["P", 0.0484, 0.6577, 0.838], ["O", 0.5342, 0.8193, 0.9265], ["Ta", 0.9566, 0.5077, 0.9271], ["P", 0.0222, 0.8211, 0.5961], ["O", 0.9987, 0.9439, 0.5891], ["O", 0.09, 0.7267, 0.776], ["O", 0.0792, 0.5587, 0.8505], ["O", 0.9912, 0.2795, 0.7664], ["O", 0.7355, 0.9052, 0.6406], ["O", 0.6243, 0.3427, 0.887], ["P", 0.4971, 0.2231, 0.7382], ["O", 0.3541, 0.8911, 0.9319], ["O", 0.9577, 0.9505, 0.9647], ["O", 0.1481, 0.9116, 0.9172], ["O", 0.5026, 0.4642, 0.9661], ["O", 0.5382, 0.9731, 0.9652], ["O", 0.7371, 0.6605, 0.7327], ["P", 0.6833, 0.7929, 0.6173], ["O", 0.0014, 0.1733, 0.721], ["O", 0.5196, 0.5503, 0.5855], ["O", 0.0451, 0.3871, 0.6313], ["O", 0.0246, 0.7986, 0.6262], ["O", 0.1556, 0.8275, 0.9634], ["O", 0.7978, 0.172, 0.5881], ["O", 0.6482, 0.0392, 0.8333], ["O", 0.881, 0.4783, 0.769], ["P", 0.8466, 0.9038, 0.6617], ["O", 0.7316, 0.0595, 0.7687], ["O", 0.8177, 0.7766, 0.8783], ["O", 0.7543, 0.8401, 0.7684], ["O", 0.6946, 0.8219, 0.9663], ["O", 0.5319, 0.041, 0.5884], ["P", 0.2337, 0.7726, 0.7937], ["O", 0.3357, 0.4358, 0.6185], ["Ta", 0.3741, 0.1216, 0.795], ["P", 0.1921, 0.8333, 0.9338], ["P", 0.938, 0.6143, 0.7836], ["O", 0.7209, 0.5601, 0.85], ["O", 0.8051, 0.7688, 0.673], ["P", 0.2424, 0.2831, 0.6053], ["O", 0.1683, 0.8568, 0.5863], ["O", 0.9361, 0.5846, 0.8132], ["O", 0.5055, 0.1953, 0.7109], ["O", 0.6687, 0.1728, 0.6291], ["O", 0.7563, 0.9683, 0.7268], ["O", 0.2199, 0.0817, 0.8094], ["O", 0.4433, 0.3365, 0.7902], ["P", 0.0328, 0.4997, 0.6193], ["P", 0.3099, 0.5386, 0.7383], ["O", 0.3331, 0.2004, 0.9648], ["P", 0.8235, 0.8211, 0.9562], ["P", 0.4767, 0.3202, 0.9577], ["O", 0.3565, 0.7159, 0.964], ["O", 0.3329, 0.9259, 0.7875], ["O", 0.1325, 0.6738, 0.9252], ["O", 0.9678, 0.9316, 0.7218]]}, "definitions": "The barrier for holes is the channel's valence edge less the insulator's, and that for electrons is the insulator's conduction edge less the channel's. By our own rule, the glass's valence edge passes over one filled level for every 20 anions, which in oxides usually puts it 0.2 to 0.7 eV under the highest, and with nitrogen can put it further. Its conduction edge passes over up to as many empty levels that are spread over fewer than ten atoms.", "notes_on_the_results": {"why_null": "Most of this design's stacks have no gap, so charge can cross their interfaces and pin the line-up. The mean barriers are left null, as are those of each stack with no gap."}, "run_times": ["r²SCAN and HSE06 on the channel's crystal (4 atoms): 11 s on 16 vCPUs (Intel Xeon).", "melt, quench and vibrations of the glass with PET-MAD, 6 runs (105 atoms): 2,203 to 3,036 s each on 4 vCPUs (AMD EPYC).", "r²SCAN relaxation of the glass in the DFT code, 6 runs (105 atoms): 554 to 1,867 s each on 16 vCPUs (AMD EPYC, Intel Xeon).", "levels of the glass in the DFT code, once with HSE06 and twice with dielectric-dependent PBE0, 6 runs (105 atoms): 266 to 428 s each on 16 vCPUs (AMD EPYC).", "melt and quench of the insulator on the channel with PET-MAD, 10 runs (289 atoms): 848 to 1,522 s each on 16 vCPUs (AMD EPYC, Intel Xeon).", "r²SCAN relaxation of the stack in the DFT code, 10 runs (379 atoms): 625 to 2,402 s each on 16 vCPUs (AMD EPYC, Intel Xeon)."]}